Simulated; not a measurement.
{"formula": "CaPdP", "space_group": "P-6m2", "property": "orbital make-up of the electronic states", "method": {"name": "r²SCAN, with Löwdin's projections of the states", "program": "our DFT code", "known_error": "In our tests on 61 crystals, our DFT code and VASP agreed within 0.05 eV on a centre and 1 point on a share nine times in ten, but another choice of orbitals often changes a share by 10 to 60% of itself, and typically moves a centre by 0.1 eV, or by 0.3 for an early metal's d and 0.7 for a metal's p."}, "notes": ["Our DFT code projects the states on free atoms' orbitals, made orthogonal by Löwdin's method, and our own script averages over energy, so counts and shares are approximate.", "A shell's centre is the mean energy of the middle 80% of its filled states, over all its element's atoms, and its marks are the means around their 10% and 90% points. Its count includes its share of the bonds, so a formally empty shell has one too.", "Energies are from the Fermi level, and states are counted down to −12 eV, or −17 for P 3p. A shell may have gaps between its marks, so its centre is a mean and needn't be a level. Weight in a distant band can pull a mark far out, and the centre too.", "Densities of states are of both spins, and are converged to about 5%, except beside narrow peaks and in dips. Those at the Fermi level are averaged over about 0.1 eV, so beside a steep edge they take in its tail.", "The rest of the states lies in shells that aren't named, such as most elements' outer s, or in no orbital, as between the atoms. Most metals' empty p shells aren't projected on, so their neighbours' counts and shares take in part of that weight.", "The empty d shell of Ca is projected on for the shares, and not for the counts.", "The d shell of Ca is wide enough to take in part of the neighbours' states, so its weight at the Fermi level can be too high."], "caution": "The crystal's structure or ground state is in some doubt; see the notes after the results.", "values": {"filled_shells": {"Pd 4d": {"electrons_per_atom": 9.4, "centre_eV": -3.34, "lower_mark_eV": -5.0, "upper_mark_eV": -1.4}, "P 3p": {"electrons_per_atom": 4.3, "centre_eV": -2.92, "lower_mark_eV": -5.2, "upper_mark_eV": -0.4}}, "states_at_the_fermi_level_per_eV_per_atom": 0.47, "mean_states_per_eV_per_atom_in_ranges_from_the_fermi_level": {"−1.5 to 0 eV": 0.66, "−0.3 to 0 eV": 0.65, "0 to 0.3 eV": 0.35, "0 to 1.5 eV": 0.23}, "shares_at_the_fermi_level_percent": {"P 3p": 48, "Pd 4d": 30, "Ca 3d": 16, "the rest": 7}, "states_at_the_fermi_level_per_eV_per_atom_of_its_element": {"Ca 3d": 0.22, "Pd 4d": 0.42, "P 3p": 0.67}}, "structure": {"cell": {"a": 4.07, "c": 12.448}, "sites": [["Ca", "1a", 0, 0, 0], ["Ca", "2g", 0, 0, 0.3337], ["Pd", "1d", "1/3", "2/3", 0.5], ["Pd", "2i", "2/3", "1/3", 0.1662], ["P", "1f", "2/3", "1/3", 0.5], ["P", "2h", "1/3", "2/3", 0.1663]], "relaxed_in": "r²SCAN", "starting_structure": "a calculated one from the Alexandria database"}, "ground_state": {"method": "r²SCAN", "program": "our DFT code", "energy_above_hull_meV_per_atom": 11, "magnetic_order": "none"}, "notes_on_the_results": {"notes": ["Within 1.5 eV of the Fermi level the density of states, per eV and atom and averaged over about 0.1 eV, is highest (0.74) at −0.55 eV. Within 1.5 eV of the Fermi level it is lowest (0.14) at +1.10 eV.", "The remaining notes are on the crystal's structure and ground state.", "The crystal lies 11 meV per atom above another structure of this formula, one built by analogy with a form of CaPtP, in space group Pmc2_1."]}, "run_times": {"this_property": ["Our DFT code, r²SCAN single point with density of states, 2 runs (9 atoms, 300 k-points, 2,166-point k-mesh for the density of states): 27 to 28 s each on 16 vCPUs (Intel Xeon).", "Of these, the runs added for the analysis of the shells (methods run: r²SCAN) used 7.5 vCPU-minutes.", "Of these, the runs added for the analysis of the Fermi level (methods run: r²SCAN) used 7.2 vCPU-minutes.", "A calculation may also rest on runs that weren't added for it."]}}